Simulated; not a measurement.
{"step": "SiHCl3* → SiHCl2* + Cl*", "covered_by": "CH3*, 12 in the cell, or 7.9 a nm²", "face": "TaSi₂(10-12)", "about": "Part of a network of reactions for the thermal atomic layer deposition of TaSi2 on itself. The slab was cut from the crystal at rev-vdW-DF2's lattice (a = 4.800, c = 6.586 Å), and is 7.6 Å thick, with its lowest 52% of atoms held and Si outermost. In rev-vdW-DF2 it had the lowest surface energy of 24 endings of 6 low-index faces that aren't polar, each in its smallest cell, at chemical potentials midway between those of the film's equilibria with its two neighbouring solids. In rev-vdW-DF2's tests of this slab with Cl, CO and an adatom, a finer k-mesh than the energies' moved an energy of adsorption by up to 0.009 eV (0.6%), a wider cell (where the site was the same) by 0.01 eV (0.7%), and more held layers by 0.06 eV (3.8%), where the percentages are of those energies' mean size.", "method": "Plane-wave PAW DFT in our DFT code. rev-vdW-DF2 made the structures and vibrations, from starts that learned potentials proposed, and r²SCAN+rVV10, optB88-vdW and RPBE are single points on those structures. optB88-vdW is close kin to rev-vdW-DF2, so their agreement shows little. RPBE has no dispersion, so it binds large fragments too weakly, to the slab and to each other. A star marks what is adsorbed. Energies are electronic, with no zero-point energy unless they say so. PET-MAD ran with D3 dispersion. The slab is Ta27Si60, with its lowest 45 atoms held, in a cell of 1.53 nm² by 27.5 Å, with a dipole correction. Its k-mesh is 2×2 shifted for structures and 3×3 shifted for energies, which are extrapolated from a Gaussian smearing of 0.2 eV. Each energy had a search for lower electronic states. rev-vdW-DF2's also tested for a magnet, and the other methods have spin only where it found one. In a bond or a structure the slab's atoms are marked (s) and the layer's (l), and z is from the slab's highest atom under the layer alone. Atoms count as bonded within 1.22 times the sum of their covalent radii plus 0.1 Å, and hollows of different stacking aren't told apart. Wavenumbers are with the slab held still, so by the reduced mass the stretch of a bond to one of its atoms is too low, by up to about half where that atom is much the lighter. The layer is held still too, so the stretch of a heavy atom's bond to one of its light atoms can be several times too low. The layer's copies are spectators, and whatever the equation names is added to them. Every structure has that same count, which stay whole on the slab but are arranged anew, and its energy is taken against the layer alone, as its own search arranged it, which needn't be the lowest way. What is added can squeeze the spectators into the rest of a small cell, which can cost more than on a wide face at this coverage. Only a metal atom that is added, bare or in a complex, may bond to spectators, and not if one of its ligands is their like. Any other bond to one counts as another species, and so as another step. Whether such a layer would form, or last at a process's temperature, isn't tested here. Each reactant and product is at its lowest found, in a cell of its own with the whole layer. But SiHCl3* was sought by landing the free molecule, so a lower form may lie behind a barrier. A path may pass through such a form, and the values still count from the given one.", "the_layer_alone_in_rev-vdW-DF2": {"copies_by_their_bonds": {"C to 1 Si": 7, "C to 1 Si and 1 Ta; H to 1 Ta": 3, "C to 1 Ta": 2}, "it_rebuilds_the_face": "It moves atoms of the slab by up to about 1.1 Å."}, "search": "The learned potential PET-MAD began 18 scans and 40 guesses with the bonds half made, tried tops in 64 further arrangements of the spectators, and refined the lowest. DFT tried 1 of its lowest paths, and a lower one may exist. Moves between sites, of the spectators too, are taken to be faster than the step.", "known_errors": ["Against 15 barriers of small molecules on Ru, Rh, Ir and NiAl, derived from measurements (three are those of functionals that match molecular beams, one of them RPBE), the mean absolute error was 0.41 eV (46% of the mean size) in rev-vdW-DF2, 0.50 (55%) in r²SCAN+rVV10, 0.35 (39%) in optB88-vdW and 0.16 (18%) in RPBE. On average rev-vdW-DF2 put the 7 from the gas 0.56 eV (77%) too low, the 5 splittings on the surface 0.29 eV (31%) too low and the 3 recombinations 0.28 eV (22%) too high. In rev-vdW-DF2, 29 differences between them of over 0.2 eV (0.87 on average) were 58% off, and 86% had the right sign. So rev-vdW-DF2 missed our pass mark (0.2 eV and 25%, with differences under 50% off and 85% right in sign). RPBE met it. Trends between faces are barely tested. No measured case had a halogen, a precursor or a large ligand, or was on Mo or a silicide.", "That check is of clean faces. Among spectators only two values were checked, water's binding among O on Ru and CO's barrier to burning among O on Rh (with 0.44 of a layer, against the measured 0.5), and the mean absolute error was 0.18 eV (20% of the mean size) in rev-vdW-DF2, 0.33 (37%) in r²SCAN+rVV10, 0.18 (21%) in optB88-vdW and 0.27 (30%) in RPBE. These are too few for a pass.", "A lower arrangement may exist. A fragment that is no step's reactant has seldom had such a start.", "Of 161 random states and tops on covered faces, a search twice as long from another seed found one lower by over 0.1 eV for 29 (18%), by 1.12 eV at most, and only a higher one for 25. It found one for 1 of the 2 that had none.", "In 14 random cases with no spin in the narrower cells, VASP's r²SCAN+rVV10 gave the saddles' heights over their two ends within 0.008 eV of this program's on average (1.0% of their mean size), and 0.04 eV at worst."], "outcome": "The top is a saddle that was converged on DFT's forces, with a negative curvature along its mode. DFT relaxations from its two sides gave the structures before and after it. Those could stop at 0.05 eV/Å, so either may be a shelf and no true minimum.", "top_above_the_reactants_eV": {"covered": {"r²SCAN+rVV10": 2.09, "optB88-vdW": 1.81, "RPBE": 2.35}, "clean": {"r²SCAN+rVV10": 0.54, "optB88-vdW": 0.54, "RPBE": 0.64}}, "top_above_the_free_molecule_eV": {"covered": {"r²SCAN+rVV10": 1.69, "optB88-vdW": 1.32, "RPBE": 2.48, "signs": "agree"}, "clean": {"r²SCAN+rVV10": 0.13, "optB88-vdW": 0.03, "RPBE": 0.86}}, "top_above_the_products_eV": {"covered": {"r²SCAN+rVV10": 2.44, "optB88-vdW": 1.98, "RPBE": 1.07}, "clean": {"r²SCAN+rVV10": 1.61, "optB88-vdW": 1.37, "RPBE": 1.14}}, "reaction_energy_eV": {"covered": {"rev-vdW-DF2": -0.32, "r²SCAN+rVV10": -0.34, "optB88-vdW": -0.18, "RPBE": 1.27, "range": "1.61 eV, 305% of their mean size (0.16 eV without RPBE)", "signs": "differ, but only by RPBE's"}, "clean": {"rev-vdW-DF2": -0.98, "r²SCAN+rVV10": -1.08, "optB88-vdW": -0.84, "RPBE": -0.5}}, "rates": {"about": "By transition-state theory, at kT/h over the highest in free energy of the top and the two sides, with no tunnelling, diffusion or count of equivalent paths. Where two fragments meet, a constant is per site, and is to be multiplied by both coverages. The adsorbate's atoms vibrate harmonically on a rigid slab, with imaginary modes and those under 50 cm⁻¹ raised to that, which understates the entropy of what is loosely bound. They leave out the layer's own vibrations and the entropy of its arrangements.", "°C": [200, 300, 400], "forward": {"rev-vdW-DF2_zero_point_change_to_the_top_eV": -0.07, "rev-vdW-DF2_prefactor_over_the_top_at_300_°C_per_s": "6.2e+12", "log10_rate_constant_per_s": {"rev-vdW-DF2": [-6.4, -3.0, -0.6], "r²SCAN+rVV10": [-8.8, -5.0, -2.3], "optB88-vdW": [-5.7, -2.5, -0.1], "RPBE": [-11.5, -7.2, -4.2], "range": [5.8, 4.7, 4.1], "range_without_RPBE": [3.1, 2.5, 2.2]}}, "backward": {"rev-vdW-DF2_zero_point_change_to_the_top_eV": -0.03, "rev-vdW-DF2_prefactor_over_the_top_at_300_°C_per_s": "3.8e+14", "log10_rate_constant_per_s": {"rev-vdW-DF2": [-8.4, -4.3, -1.5], "r²SCAN+rVV10": [-11.1, -6.6, -3.4], "optB88-vdW": [-6.3, -2.6, 0.0], "RPBE": [3.4, 5.4, 6.8], "range": [14.5, 12.0, 10.2], "range_without_RPBE": [4.8, 4.0, 3.4]}}, "from_the_gas": {"about": "Of an ideal gas that is trapped at every collision, and then either leaves or takes this step, on 15 sites a nm². It assumes a free way to where the path begins, which may be a ready hole in the layer, so the real chance may be orders of magnitude lower.", "collisions_per_site_and_s_at_10_Pa": [6900.0, 6300.0, 5800.0], "log10_chance_per_collision_if_the_way_in_is_free": {"rev-vdW-DF2": [-19.0, -16.1, -14.0], "r²SCAN+rVV10": [-21.1, -17.8, -15.4], "optB88-vdW": [-17.1, -14.5, -12.7], "RPBE": [-29.5, -24.8, -21.4], "range": [12.4, 10.3, 8.7], "range_without_RPBE": [4.0, 3.3, 2.7]}}}, "in_rev-vdW-DF2": {"apart": {"SiHCl3*": "it lies clear of the slab", "Cl*": "Cl to 1 Ta", "SiHCl2*": "Si to 1 Si and 2 Ta; H to 1 Ta"}, "along_the_path": {"before": {"eV_against_the_top_on_the_structures_mesh": -1.21, "parting_Si2–Cl5_Å": 2.05, "bonded": "it lies clear of the slab"}, "top": {"eV_against_the_top_on_the_structures_mesh": 0.0, "parting_Si2–Cl5_Å": 3.03, "bonded": "Cl to 1 Si and 1 Ta"}, "after": {"eV_against_the_top_on_the_structures_mesh": -0.05, "parting_Si2–Cl5_Å": 3.42, "bonded": "Cl to 1 Si and 1 Ta"}}, "at_the_top": {"bonds_to_the_slab_Å": {"Cl5–Ta(s)": [2.56], "Cl5–Si(s)": [2.63]}, "own_bonds_Å": {"Cl1–Si2": 2.11, "Si2–H3": 1.51, "Si2–Cl4": 2.1}, "bader_charge_e": -0.75, "bader_charges_e": {"Cl1": -0.73, "Si2": 1.93, "H3": -0.59, "Cl4": -0.73, "Cl5": -0.63}, "work_function_eV": {"the_layer_alone": 3.86, "with_it": 4.58}, "moment_of_the_cell_μB": 0.79, "wavenumbers_cm-1": "66i 14 22 34 47 53 116 162 167 197 417 485 596 692 1992", "to_the_nearest_spectators_Å": ["Cl5–H(l) 2.60", "Cl5–H(l) 2.62", "Cl5–H(l) 2.62"], "structure_Å": "Cl1 0.00 0.00 4.49; Si2 0.08 2.05 3.99; H3 -1.04 2.63 4.83; Cl4 1.82 2.83 4.89; Cl5 -0.06 1.35 1.05; Ta(s) 0.67 1.39 -1.40; Si(s) -1.79 0.43 -0.69; H(l) 0.61 3.76 1.75; H(l) 0.92 -1.04 0.59; H(l) 2.02 0.17 2.11"}}, "notes": ["The top's structure and vibrations were found without spin. Its single point has spin, which lowers it by 0.06 eV in rev-vdW-DF2.", "The two faces' tops are bound in unlike ways, so their difference includes a change of path.", "In RPBE the reactant lies above the free molecule at this structure, so barriers and rates from that state mean little there."], "doubts": ["Some of these results are doubtful; see the notes after them."], "notes_on_the_results": {"doubts": ["SiHCl3*, with the layer, moves an atom of the slab by about 1.13 Å, so it doesn't simply lie on the face as that was cut.", "In rev-vdW-DF2 3 of 5 starts of SiHCl3* on the clean face didn't stay as they were. The lowest of those became SiCl3* + H*, 0.55 eV below the given state, which may be short-lived.", "Cl*, with the layer, moves an atom of the slab by about 1.42 Å, so it doesn't simply lie on the face as that was cut.", "SiHCl2*, with the layer, moves an atom of the slab by about 1.76 Å, so it doesn't simply lie on the face as that was cut.", "In rev-vdW-DF2 2 of 5 starts of SiHCl2* didn't stay as they were. The lowest of those moved an atom of the surface by 1.9 Å, 0.47 eV below the given state, which may be short-lived.", "In rev-vdW-DF2 1 of 5 starts of SiHCl2* on the clean face didn't stay as they were. The lowest of those became SiCl* + Cl* + H*, 0.55 eV below the given state, which may be short-lived.", "The top, with the layer, moves an atom of the slab by about 1.13 Å, so it doesn't simply lie on the face as that was cut.", "In rev-vdW-DF2 the minimum just after the top is shallow, and lies about 2.13 eV above the products' own states. The way on from there wasn't followed, so the barrier may be too low.", "Past the top one product has yet to bond to the surface. DFT didn't follow the rest of the way, so the barrier may be too low."]}, "run_times": ["a search for a fragment's layers with the learned potential PET-MAD (167 atoms): 6,184 s on 16 vCPUs (AMD EPYC).", "anneals by molecular dynamics, and relaxations with a learned potential, and not DFT (135 atoms): 141 s on one shared H100.", "relaxations with a learned potential, and not DFT (135 atoms): 2 s on one shared H100.", "rev-vdW-DF2 relaxation of a slab in our DFT code, 5 runs (135 atoms): 178 to 352 s each on 16 vCPUs (AMD EPYC, Intel Xeon).", "rev-vdW-DF2 single point on a slab in our DFT code, with a search for lower electronic states, 4 runs (135 to 140 atoms): 101 to 1,457 s each on 16 vCPUs (AMD EPYC, Intel Xeon).", "a search for a fragment's poses with the learned potential PET-MAD (92 atoms): 491 s on 16 vCPUs (AMD EPYC).", "a search for a step's saddles with the learned potential PET-MAD, 2 runs (92 to 140 atoms): 4,410 to 4,919 s each on 16 vCPUs (AMD EPYC, Intel Xeon).", "a search for a fragment's poses among spectators with the learned potential PET-MAD (140 atoms): 1,136 s on 16 vCPUs (Intel Xeon).", "rev-vdW-DF2 search for a saddle and its ends in our DFT code, with the learned potential PET-MAD choosing the steps, 2 runs (140 atoms): 3,061 to 16,889 s each on 16 vCPUs (Intel Xeon).", "r²SCAN+rVV10 single point on a slab in our DFT code, with a search for lower electronic states (135 atoms): 793 s on 16 vCPUs (Intel Xeon).", "optB88-vdW single point on a slab in our DFT code, with a search for lower electronic states (135 atoms): 169 s on 16 vCPUs (Intel Xeon).", "RPBE single point on a slab in our DFT code, with a search for lower electronic states (135 atoms): 111 s on 16 vCPUs (Intel Xeon).", "r²SCAN+rVV10 single point on a slab in our DFT code, with a search for lower electronic states (140 atoms): 406 s on 32 vCPUs (Intel Xeon).", "optB88-vdW single point on a slab in our DFT code, with a search for lower electronic states (140 atoms): 433 s on 32 vCPUs (Intel Xeon).", "RPBE single point on a slab in our DFT code, with a search for lower electronic states (140 atoms): 239 s on 32 vCPUs (Intel Xeon).", "rev-vdW-DF2 force constants of an adsorbate by finite differences in our DFT code (140 atoms): 779 s on 16 vCPUs (AMD EPYC)."]}